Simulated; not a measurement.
{"formula": "NaLiMn2F6", "space_group": "R3", "property": "magnetic ground state among collinear orders", "method": {"name": "r²SCAN+U (U = 1.7 eV on Mn)", "program": "our DFT code", "known_error": "On oxides and halides with a U in our tests, it told rightly whether a magnet has a net moment or is an antiferromagnet in 158 of 184, missed measured ordered moments by 0.3 μB on average, and gave an order to 10 of 11 that really have none. Its competing phases and elements may have used any of our builds. Put on one zero, their energies agreed within 0.13 meV per atom in nine of ten, but about one magnetic run in fifty ended in another state."}, "notes": ["The moments are spins alone, and a site's is that within a sphere whose radius is about 0.4 of its atom's shortest bond.", "A label such as Mn1 counts that element's sites, in the structure's order.", "In our tests on five chlorides and bromides, the gap in r²SCAN with a U was up to 1.5 eV too narrow. We have tested no fluoride, whose gap may be several eV too narrow."], "caution": "Some of these results are doubtful; see the notes after them.", "structure": {"cell": {"a": 5.395, "c": 14.37}, "sites": [["Na", "3a", 0, 0, 0], ["Li", "3a", 0, 0, 0.4913], ["Mn", "3a", 0, 0, 0.2847], ["Mn", "3a", 0, 0, 0.7893], ["F", "9b", -0.0041, 0.3117, 0.8845], ["F", "9b", 0.0254, 0.7252, 0.3894]], "relaxed_in": "r²SCAN+U (U = 1.7 eV on Mn)", "starting_structure": "a calculated one from the Alexandria database"}, "values": {"magnetic_order": "ferrimagnetic", "kind_of_order_is_decided_in_this_method": true, "net_moment_μB_per_formula_unit": 0.0, "site_moments_μB": {"Mn1": 4.24, "Mn2": -4.22}, "list_of_orders": [{"order": "the ground state's order (spins opposed in all of the Mn1–Mn2 pairs at 3.89 Å and all at 3.97 Å)", "energy_meV_per_magnetic_atom": -18.0}, {"order": "spins opposed in 2/3 of the Mn1–Mn2 pairs at 3.89 Å and 2/3 at 3.97 Å", "energy_meV_per_magnetic_atom": -11.9}, {"order": "spins opposed in none of the Mn1–Mn2 pairs at 3.89 Å and all at 3.97 Å", "energy_meV_per_magnetic_atom": -11.0}, {"order": "spins opposed in 1/3 of the Mn1–Mn2 pairs at 3.89 Å and 2/3 at 3.97 Å", "energy_meV_per_magnetic_atom": -9.6}, {"order": "parallel spins", "energy_meV_per_magnetic_atom": 0}]}, "ground_state": {"method": "r²SCAN+U", "program": "our DFT code", "energy_above_hull_meV_per_atom": 22}, "repeats": [{"of": "relaxation and ground state", "report": ["VASP relaxed NaLiMn₂F₆ again in r²SCAN+U, from our DFT code's structure but with its own starting spins, with VASP's own PAW files. Our DFT code's values are in brackets.", "It has space group R3, with a = 5.391 Å (5.395 Å), c = 14.359 Å (14.370 Å), and no atom shifted by more than 0.005 Å within the cell.", "Formation energy: −2.983 eV per atom (−2.987).", "Volume: 12.05 Å³ per atom (12.07).", "Gap: 3.98 eV (4.13).", "Net moment: 0.00 μB per formula unit (0.00).", "Largest site moment: 4.26 μB (4.24).", "VASP's U acts within its atomic spheres, on other orbitals than our DFT code's, so the codes differ more than they would without a U. VASP's fitted energies for Mn and F were matched to our DFT code's results, so the formation energies agree partly by construction.", "Magnetism: ferrimagnetic, with no net moment. Its opposed Mn moments are equal, as in an antiferromagnet, and it counts as ferrimagnetic only because no symmetry relates their sites. Spins are opposed in all of the Mn1–Mn2 pairs at 3.89 Å and in all at 3.97 Å. The moments within atomic spheres, whose radii are about 0.4 of each atom's shortest bond and so grow with it, are Mn1 4.26, Mn2 −4.23 μB.", "This is the lowest state found from eight collinear starts. On the structure relaxed from parallel spins, rougher runs with fewer k-points give the states these energies in meV per Mn, by the share of Mn1–Mn2 pairs that are opposed: this order (all at 3.89 Å and all at 3.97 Å), −19.4; none at 3.89 Å and all at 3.97 Å, −10.9; 2/3 at 3.89 Å and 2/3 at 3.97 Å, −9.9; 1/3 at 3.89 Å and 2/3 at 3.97 Å, −7.4; parallel, 0. With the full k-points, and relaxed only where that promised a gain, this state lies 19.4 meV per Mn below parallel spins. Relaxing this order promised next to no gain, so its structure is the one to which the parallel start relaxed. The list leaves out further states, from −7.2 up."], "run_times": {"this_calculation": ["VASP, r²SCAN+U single point, 5 runs (spin-polarised, light settings): from 2.5 min (10 atoms, 50 k-points) to 9.3 min (20 atoms, 32 k-points) on 4 vCPUs, summing to 27 min.", "VASP, r²SCAN+U single point, 6 runs (spin-polarised): from 3.3 min to 5.6 min (both of those: 20 atoms, 32 k-points, light settings) on 16 vCPUs, summing to 26 min.", "The learned potential PET-OMat, finite-difference Hessian to precondition DFT's relaxation (10 atoms): 8 s on 4 vCPUs (Intel Xeon).", "VASP, r²SCAN+U relaxation (10 atoms, 50 k-points, spin-polarised, 3 steps): 3.0 min on 16 vCPUs (Intel Xeon).", "VASP, r²SCAN+U single point with band energies (10 atoms, 196 k-points, bands at 119 k-points, spin-polarised): 6.5 min on 16 vCPUs (AMD EPYC).", "Together these used 11 vCPU-hours."]}}], "notes_on_the_results": {"notes": ["By their coarse meshes of k-points, the list's energies can be several meV off.", "Its opposed Mn moments are equal, as in an antiferromagnet, and it counts as ferrimagnetic only because no symmetry relates their sites. Spins are opposed in all of the Mn1–Mn2 pairs at 3.89 Å and in all at 3.97 Å.", "This is the lowest state found from eight collinear starts. The list's distances and energies, per Mn, are from rougher runs with fewer k-points, on the structure relaxed from parallel spins. With the full k-points, and relaxed only where that promised a gain, this state lies 18.0 meV per Mn below parallel spins. Relaxing this order promised next to no gain, so its structure is the one to which the parallel start relaxed. The list leaves out further states, from −8.3 up."]}}